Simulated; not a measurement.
{"formula": "C7H12Cl6N6O6", "space_group": "C2", "property": "effective masses", "method": {"name": "r²SCAN+rVV10 without spin–orbit coupling or phonons, as the bare bands' conductivity masses, averaged over each edge's carriers at 300 K", "program": "The DFT code and BoltzTraP2 26.3.1"}, "notes": ["A carrier's mass is the harmonic mean over directions.", "The distance to the next band is the least at one k-point, among the states within 0.1 eV of the edge.", "Values are capped at 50 mₑ. A heavier mass is only rough, and the interpolation's noise can make it far too light.", "Coordinates of k are in the reciprocal axes of the conventional cell.", "The remaining notes are on the crystal's structure and ground state.", "In a crystal of molecules, the gap in r²SCAN+rVV10 was typically 35 to 45% narrower than by G₀W₀ in our tests."], "caution": "Some of these results are doubtful; see the notes after them.", "structure": {"cell": {"a": 17.135, "b": 8.488, "c": 5.929, "beta": 98.25}, "sites": [["C", "2a", 0, 0, 0], ["C", "4c", 0.0376, 0.7566, 0.1745], ["C", "4c", 0.114, 0.2434, 0.5136], ["C", "4c", 0.1659, 0.327, 0.7195], ["H", "4c", 0.0299, 0.2167, 0.1346], ["H", "4c", 0.0669, 0.9838, 0.3145], ["H", "4c", 0.0749, 0.5607, 0.3477], ["H", "4c", 0.101, 0.7373, 0.4957], ["H", "4c", 0.1376, 0.9428, 0.7202], ["H", "4c", 0.1806, 0.8009, 0.8484], ["O", "4c", 0.0816, 0.3322, 0.363], ["O", "4c", 0.1103, 0.0962, 0.5217], ["O", "4c", 0.1305, 0.8342, 0.7671], ["N", "2a", 0, 0.154, 0], ["N", "2a", 0, 0.6765, 0], ["N", "4c", 0.0379, 0.9184, 0.1776], ["N", "4c", 0.0759, 0.681, 0.3498], ["Cl", "4c", 0.1061, 0.4622, 0.843], ["Cl", "4c", 0.207, 0.1889, 0.9322], ["Cl", "4c", 0.2442, 0.4286, 0.6124]], "relaxed_in": "r²SCAN+rVV10", "starting_structure": "a measured one from the Crystallography Open Database"}, "values": {"electron_mass_mₑ": 2.7, "electron_masses_by_direction_mₑ": {"along b": 1.4, "at 3° from a": 3.1, "at 3° from the normal to the ab plane": 9.0}, "electron_density_of_states_mass_mₑ": 4.2, "effective_density_of_conduction_states_at_300_K_per_cm3": 2.1e+20, "conduction_bottom_at": "near k = (0.08, 0, 0.2)", "distance_to_the_next_conduction_band_eV": 0.05, "hole_mass_mₑ": 4.9, "hole_masses_by_direction_mₑ": {"along c": 1.6, "along b": "over 50", "normal to the bc plane": "over 50"}, "hole_density_of_states_mass_mₑ": 9.2, "effective_density_of_valence_states_at_300_K_per_cm3": 7e+20, "valence_top_at": "zone-boundary point k = (0.5, 0.5, 0)", "distance_to_the_next_valence_band_eV": 0.3}, "ground_state": {"method": "r²SCAN+rVV10", "program": "dft", "energy_above_hull_meV_per_atom": 134, "magnetic_order": "none"}, "notes_on_the_results": {"notes": ["Holes, whose edge lies at the zone-boundary point k = (0.5, 0.5, 0): 1.65 mₑ along c, 220 along b and 550 normal to the bc plane, with a harmonic mean of 4.90. Their density-of-states mass, with all bands and valleys, is 9.19 mₑ. At the edge's own wavevector, the next band lies 0.39 eV lower. Among the states within 0.1 eV of the edge, that vertical distance falls to about 0.30 eV.", "The remaining notes are on the crystal's structure and ground state.", "Its volume ends 6% smaller than in the measured structure from which it began. The calculation leaves out thermal and zero-point expansion."], "on_the_method": {"known_error": "We have no test on crystals of molecules or on bands as narrow as its holes', whose masses depend strongly on the functional, and whose real carriers often hop as small polarons."}}, "run_times": {"this_property": ["r²SCAN+rVV10 single point with band energies, 6 runs (37 atoms, 24 k-points): from 8 s (bands at 2 k-points) to 66 s (bands at 320 k-points) on 16 vCPUs (AMD EPYC), summing to 3.9 min.", "BoltzTraP2, band interpolation and Boltzmann transport (37 atoms, 6 bands, 442 irreducible k-points): 4 s on 4 vCPUs (Intel Xeon).", "Together these used 63 vCPU-minutes."]}}